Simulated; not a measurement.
{"formula": "Sr2Au7In", "space_group": "P-4m2", "property": "relaxed structure and formation energy", "method": {"name": "r²SCAN", "program": "dft", "known_error": "On alloys and other crystals with few anions or none in our tests, it missed measured formation enthalpies by 0.05 eV per atom and volumes by 1.5% on average. Its competing phases and elements may have used any of our builds. Put on one zero, their energies agreed within 0.13 meV per atom in nine of ten, but about one magnetic run in fifty ended in another state."}, "notes": ["A learned potential took the relaxation's first steps, and DFT finished it. No distortion of lower symmetry was looked for, except any that an order of spins or orbitals brings, so the crystal may be unstable against one.", "The values with spin–orbit coupling rest on a further run, with no atom moved. All the others leave it out.", "The hull is built from a list of measured and predicted phases of these elements, in the same method. Most of those were relaxed by a learned potential and then loosely by DFT, which in a few left the potential's cell as it was.", "In our tests the cohesive energies of 22 transition metals missed by 0.4 eV per atom on average, and a compound carries its elements' errors in proportion.", "The states at the Fermi level are averaged over about 0.1 eV.", "A label such as Au1 counts that element's sites, in the structure's order.", "The formation energy is relative to fcc Sr (ferromagnetic in r²SCAN, unlike the real metal; the moments lower that metal by about 8 meV per Sr atom), fcc Au and tetragonal In.", "Our list of phases has no other structure of this formula, so none was compared."], "values": {"formation_energy_eV_per_atom": -0.538, "energy_above_hull_meV_per_atom": 39, "cohesive_energy_eV_per_atom": 3.53, "band_gap_eV": 0.0, "states_at_fermi_level_per_eV_per_atom": 0.38, "unenhanced_sommerfeld_coefficient_mJ_per_K2_per_mol_of_atoms": 0.89, "density_g_per_cm3": 12.02, "volume_Å3_per_atom": 23.05, "magnetic_order": "none", "formation_energy_with_spin_orbit_eV_per_atom": -0.537, "band_gap_with_spin_orbit_eV": 0.0, "states_at_fermi_level_with_spin_orbit_per_eV_per_atom": 0.4, "dimensions_of_bonding": 3, "is_polar": false, "nearest_neighbours_Å": {"Au–Au": 2.68, "Au–In": 2.84, "Sr–Au": 3.24}, "neighbours": {"Sr": "12 Au (4 at 3.24, 4 at 3.34 and 4 at 3.71 Å)", "Au1 and Au2": "8 Au at 2.81 to 3.00 Å and 4 Sr at 3.71 Å", "Au3": "4 Au at 2.84 Å and 4 In at 3.00 Å", "Au4": "3 Au (1 at 2.68 and 2 at 2.84 Å), 2 In at 2.84 Å and 4 Sr at 3.34 Å", "Au5": "5 Au (1 at 2.68 and 4 at 2.81 Å) and 4 Sr at 3.24 Å", "In": "8 Au (4 at 2.84 and 4 at 3.00 Å)"}, "shortest_distances_of_other_pairs_Å": {"Sr–In": 3.97}, "lowest_mixture_of_other_formulas": [{"formula": "SrAu5In", "space_group": "I-4m2", "share_of_atoms": 0.7, "formation_energy_eV_per_atom": -0.485, "structure_is_from": "the Materials Project"}, {"formula": "SrAu2", "space_group": "Imma", "share_of_atoms": 0.3, "formation_energy_eV_per_atom": -0.793, "structure_is_from": "the Materials Project"}], "energy_above_that_mixture_meV_per_atom": 39}, "structure": {"cell": {"a": 4.243, "c": 12.803}, "sites": [["Sr", "2g", 0, 0.5, 0.2382], ["Au", "1a", 0, 0, 0], ["Au", "1b", 0.5, 0.5, 0], ["Au", "1c", 0.5, 0.5, 0.5], ["Au", "2g", 0, 0.5, 0.6472], ["Au", "2g", 0, 0.5, 0.8564], ["In", "1d", 0, 0, 0.5]], "relaxed_in": "r²SCAN", "before_relaxation": {"source": "a calculated one from the Alexandria database", "space_group": "P-4m2", "cell": {"a": 4.329, "c": 12.756}, "sites": [["Sr", "2g", 0, 0.5, 0.237], ["Au", "1a", 0, 0, 0], ["Au", "1b", 0.5, 0.5, 0], ["Au", "1c", 0.5, 0.5, 0.5], ["Au", "2g", 0, 0.5, 0.6466], ["Au", "2g", 0, 0.5, 0.8574], ["In", "1d", 0, 0, 0.5]]}}, "notes_on_the_results": {"notes": ["No lower state came from starting with parallel or opposed spins."]}, "run_times": {"relaxation_and_ground_state": ["The learned potential PET-MAD, first guess at the structure, which DFT may not use (10 atoms): 13 s on 4 vCPUs (Intel Xeon).", "r²SCAN single point, 9 runs (10 atoms): from 19 s (144 k-points, light settings) to 43 s (144 k-points, spin-polarised, light settings) on 4 vCPUs (Intel Xeon), summing to 5.2 min.", "r²SCAN single point, 2 runs (20 atoms, 72 k-points, spin-polarised, light settings): 22 to 34 s each on 16 vCPUs (AMD EPYC).", "r²SCAN relaxation, 2 runs (10 atoms): 12 s (243 k-points, 5 steps) and 20 s (392 k-points, 7 steps) on 16 vCPUs (AMD EPYC).", "r²SCAN single point with band energies (10 atoms, 243 k-points, bands at 121 k-points): 18 s on 16 vCPUs (Intel Xeon).", "r²SCAN single point with density of states (10 atoms, 147 k-points, 1,176-point k-mesh for the density of states): 35 s on 16 vCPUs (Intel Xeon).", "r²SCAN+SOC single point with density of states (10 atoms, 147 k-points, 1,176-point k-mesh for the density of states): 52 s on 16 vCPUs (AMD EPYC).", "Together these used 73 vCPU-minutes."]}}